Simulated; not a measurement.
{"formula": "SrSm2Al2O7", "space_group": "I4/mmm", "property": "infrared spectrum", "method": {"name": "r²SCAN, from the harmonic vibrations at Γ and the Born charges", "program": "our DFT code", "known_error": "In our tests of r²SCAN on 200 measured infrared and Raman lines of 41 crystals, half of the frequencies were within 1.6% and nine in ten within 7%, soft ones worst, but no intensity was compared with a measurement; none of those tests used our PAW files with 4f in the core."}, "notes": ["By symmetry, the optical modes are 4A1g + B1g + 5Eg, seen in Raman spectra alone; 5A2u + 6Eu, seen in infrared spectra alone; and B2u, seen in neither.", "Only a few kinds of bond are examined in naming a mode's motion, so it may also stretch others.", "The lines are at their harmonic, transverse frequencies. Stability away from Γ wasn't calculated. Intensities are areas, averaged over directions and for a mole of the formula as it's written. A relative one has the largest as 100, and is null where symmetry forbids the line. Brackets give the direction of the field that is absorbed. Only the main shares of the kinetic energy are given.", "The remaining notes are on the crystal's structure and ground state.", "Sm is calculated as trivalent, with its 4f electrons held in the core, so their moment and levels are left out. Its PAW file is pslibrary's, regenerated with an added f projector that was set by agreement with VASP.", "Sm's empty 4f level may really lie below the conduction band, and narrow the gap.", "The gap in r²SCAN is usually too narrow, unless a real 4f level lies inside it."], "caution": "Some of these results are doubtful; see the notes after them.", "values": {"infrared_active_lines": 11, "strongest_line_cm-1": 460, "its_intensity_km_per_mol": 2969, "total_intensity_km_per_mol": 9636, "highest_polar_longitudinal_frequency_cm-1": 776, "lines": [{"frequency_cm-1": 89, "symmetry": "Eg", "relative_intensity": null, "raman_active": true, "kinetic_energy": "Sm 91%"}, {"frequency_cm-1": 116, "symmetry": "Eu (⊥ c)", "relative_intensity": 1, "raman_active": false, "kinetic_energy": "Sr 65%, Sm 31%"}, {"frequency_cm-1": 155, "symmetry": "A2u (∥ c)", "relative_intensity": 14, "raman_active": false, "kinetic_energy": "Sr 70%"}, {"frequency_cm-1": 184, "symmetry": "Eu (⊥ c)", "relative_intensity": 72, "raman_active": false, "kinetic_energy": "O 69%, Sr 16%"}, {"frequency_cm-1": 194, "symmetry": "A1g", "relative_intensity": null, "raman_active": true, "kinetic_energy": "Sm 88%"}, {"frequency_cm-1": 223, "symmetry": "Eg", "relative_intensity": null, "raman_active": true, "kinetic_energy": "O 75%, Al 22%"}, {"frequency_cm-1": 231, "symmetry": "A2u (∥ c)", "relative_intensity": 4, "raman_active": false, "kinetic_energy": "Al 46%, O 29%, Sm 16%"}, {"frequency_cm-1": 279, "symmetry": "Eu (⊥ c)", "relative_intensity": 1, "raman_active": false, "kinetic_energy": "O 73%, Al 19%"}, {"frequency_cm-1": 327, "symmetry": "A1g", "relative_intensity": null, "raman_active": true, "kinetic_energy": "Al 65%, O 26%", "motion": "stretches Al–O"}, {"frequency_cm-1": 327, "symmetry": "Eg", "relative_intensity": null, "raman_active": true, "kinetic_energy": "O 80%"}, {"frequency_cm-1": 349, "symmetry": "B2u", "relative_intensity": null, "raman_active": false, "kinetic_energy": "O 100%"}, {"frequency_cm-1": 349, "symmetry": "A2u (∥ c)", "relative_intensity": 89, "raman_active": false, "kinetic_energy": "O 58%, Al 25%", "motion": "stretches Al–O"}, {"frequency_cm-1": 360, "symmetry": "Eu (⊥ c)", "relative_intensity": 0, "raman_active": false, "kinetic_energy": "O 98%"}, {"frequency_cm-1": 360, "symmetry": "B1g", "relative_intensity": null, "raman_active": true, "kinetic_energy": "O 100%"}, {"frequency_cm-1": 455, "symmetry": "Eg", "relative_intensity": null, "raman_active": true, "kinetic_energy": "O 53%, Al 47%"}, {"frequency_cm-1": 460, "symmetry": "Eu (⊥ c)", "relative_intensity": 100, "raman_active": false, "kinetic_energy": "O 51%, Al 49%"}, {"frequency_cm-1": 466, "symmetry": "A1g", "relative_intensity": null, "raman_active": true, "kinetic_energy": "O 99%", "motion": "stretches Al–O"}, {"frequency_cm-1": 596, "symmetry": "A2u (∥ c)", "relative_intensity": 0, "raman_active": false, "kinetic_energy": "O 92%"}, {"frequency_cm-1": 638, "symmetry": "A1g", "relative_intensity": null, "raman_active": true, "kinetic_energy": "O 66%, Al 32%"}, {"frequency_cm-1": 708, "symmetry": "Eg", "relative_intensity": null, "raman_active": true, "kinetic_energy": "O 86%", "motion": "stretches Al–O"}, {"frequency_cm-1": 709, "symmetry": "Eu (⊥ c)", "relative_intensity": 33, "raman_active": false, "kinetic_energy": "O 86%", "motion": "stretches Al–O"}, {"frequency_cm-1": 721, "symmetry": "A2u (∥ c)", "relative_intensity": 10, "raman_active": false, "kinetic_energy": "O 89%", "motion": "stretches Al–O"}]}, "structure": {"cell": {"a": 3.71, "c": 19.926}, "sites": [["Sr", "2a", 0, 0, 0], ["Sm", "4e", 0, 0, 0.1811], ["Al", "4e", 0, 0, 0.4065], ["O", "2b", 0, 0, 0.5], ["O", "4e", 0, 0, 0.2973], ["O", "8g", 0, 0.5, 0.103]], "relaxed_in": "r²SCAN", "starting_structure": "a calculated one from the Open Quantum Materials Database"}, "ground_state": {"method": "r²SCAN", "program": "our DFT code", "energy_above_hull_meV_per_atom": 0, "magnetic_order_without_4f_moments": "none"}, "notes_on_the_results": {"notes": ["The second strongest line, at 349 cm⁻¹, is 89% as strong as the strongest, so a small error could make them change places.", "The Born charges, as means over directions and each element's atoms, are 2.77 for Sr, 3.66 for Sm, 3.02 for Al and −2.31 for O. A line's dipole needn't follow from the mean Born charges, since their principal values run from −3.02 to −1.99 for O."]}, "run_times": {"this_property": ["Our DFT code, r²SCAN DFPT Γ-point phonons, permittivity and Born charges with their ground state (12 atoms, 72 k-points, 72-point k-mesh for the field's response in a reduced basis, 400-point k-mesh for the sum of the electric susceptibility): 10 min on 4 vCPUs (Intel Xeon 6975P-C)."]}}